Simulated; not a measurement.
{"formula": "Ba2LaTaO6", "space_group": "P2_1/c", "property": "point defect", "of": {"defect": "Ni on Ta's site"}, "method": {"name": "r²SCAN supercell at one k-point, searched from several starting structures in PBEsol, corrected for its size, and set against HSE06's band edges", "program": "VASP 6.6.1, with our DFT code for the band edges and the permittivity, and pydefect 0.10.1 for the correction", "known_error": "Twenty-nine levels of Ti to Cu, nearly all in tetrahedral semiconductors, were 0.2 eV from measured ones on average, but both in gaps of over 3.5 eV were 0.8 too high; formation energies were 0.5 eV off for Schottky and Frenkel pairs, nearly all in halides, and a like calculation of neutral oxygen vacancies was 0.8 eV off."}, "notes": ["Charges from +3 to −4 were calculated, in a supercell of 80 atoms whose images lie 12.2 Å apart. There, at one mean-value k-point, away from Γ, VASP relaxed 35 defect structures with PBEsol, and then, with r²SCAN, the best at each charge that the defect held. A relaxation stops, often at its first step in the second functional, once it is predicted to gain under 4 meV more in the first or 8 meV in the second, and that gain is counted. One that runs out of steps may have up to 50 meV left. The size correction (after Kumagai and Oba) uses a static permittivity of 31 to 47 by axis.", "The band edges are HSE06's, by our DFT code, 5.1 eV apart. Aligned by the mean electrostatic potential, HSE06's valence-band top lies 0.72 eV below r²SCAN's, and its conduction-band bottom 0.23 eV above r²SCAN's, whose gap is 4.15 eV with the supercell's settings. These values leave out spin–orbit coupling, which narrows the ground state's gap by 0.02 eV. Unless it is said below, a deep level stays put while those edges move, so its depth changes by that edge's shift.", "Only the nearest neighbours are listed, so longer bonds may be left out.", "The remaining notes are on the crystal's structure and ground state.", "In a wide-gap oxide of Ti, V, Nb, Ta, Mo or W, the gap in r²SCAN is typically 0 to 15% below the measured edge of absorption, by our tests."], "caution": "Some of these results are doubtful; see the notes after them.", "values": {"stable_charges": null, "transition_levels": null, "formation_energy_with_fermi_level_at_valence_band_top_eV": null, "formation_energy_with_fermi_level_in_mid_gap_eV": null}, "structure": {"cell": {"a": 6.165, "b": 6.097, "c": 10.537, "beta": 125.15}, "sites": [["Ba", "4e", 0.2585, 0.0067, 0.752], ["La", "2a", 0, 0, 0], ["Ta", "2d", 0.5, 0, 0.5], ["O", "4e", 0.2029, 0.0045, 0.2737], ["O", "4e", 0.3053, 0.7222, 0.0387], ["O", "4e", 0.3227, 0.2395, 0.5391]], "relaxed_in": "r²SCAN", "starting_structure": "a calculated one from the Materials Project"}, "ground_state": {"method": "r²SCAN", "program": "our DFT code", "energy_above_hull_meV_per_atom": 0, "magnetic_order": "none"}, "notes_on_the_results": {"notes": ["The defect's levels aren't settled, since at a charge of 0 a run didn't finish or didn't settle.", "The study goes on without counting those runs of the defect, so none of the numbers below is settled. As the Fermi level rises through the gap, the defect's charge goes from +2 to +1, then −1, then −2, then −3. (+2/+1) lies 0.67 eV above the valence-band top and 4.42 eV below the conduction-band bottom. (+1/−1) lies 1.09 eV above the valence-band top and 4.00 eV below the conduction-band bottom. It takes more than one electron at once (negative U), and there the charge 0 lies 0.10 eV higher with its hole self-trapped (and its self-interaction taken out). (−1/−2) lies 2.87 eV above the valence-band top and 2.23 eV below the conduction-band bottom. (−2/−3) lies 2.96 eV above the valence-band top and 2.14 eV below the conduction-band bottom.", "At a charge of −3, with two unpaired electrons and 81% of the atoms' spin on one Ni, it has 6 O at 2.12 Å, where Ta had 6 O at 2.00 Å. At a charge of −2, with one unpaired electron and 72% of the atoms' spin on one Ni, it has 6 O at 1.93 to 2.09 Å, where Ta had 6 O at 2.00 Å. At a charge of −1, it has 6 O at 1.95 Å, where Ta had 6 O at 2.00 Å. At a charge of +1, it has 6 O at 1.83 to 1.95 Å, where Ta had 6 O at 2.00 Å, and one O atom has moved 0.9 Å off its site, and two O have formed a bond of 1.48 Å. At a charge of +2, with one unpaired electron and 65% of the atoms' spin on three O, it has 6 O at 1.83 to 1.95 Å, where Ta had 6 O at 2.00 Å, and one O atom has moved 0.9 Å off its site, and two O have formed a bond of 1.45 Å.", "Formation energy, not settled: 0.21 eV with the Fermi level in mid-gap (−0.09 eV at the valence-band top and −6.70 eV at the conduction-band bottom), under the conditions of growth that favour the defect most, with chemical potentials, counted from the elements at 0 K, of −2.07 eV for Ni and −10.72 eV for Ta, in equilibrium with O₂ gas at 1000 K and 1 bar, solid BaO from the Materials Project, solid BaLa₂O₄ from the Materials Project and solid BaNiO₃ from the Materials Project. Where the energy is below zero, the defect would form until it had moved the Fermi level.", "At a charge of −2 the defect can capture a hole from the valence-band top, which frees 2.87 eV. Its luminescence isn't settled, since its levels aren't, so these numbers are only for information. The atoms then move, by 3.6 amu^½ Å in mass-weighted distance, and give 0.97 eV to phonons, so the emission peaks at 1.90 eV. Of that relaxation, 0.37 eV is the correction for the cell's size, mostly for the ions' polarisation beyond it. The motion and its forces are only those within the cell. By the forces that set off that motion, the phonons' mean energy is 53 meV, and so the Huang–Rhys factor is 18. That makes the band 0.53 eV wide at half its height in the cold, and 0.61 eV at 300 K. The two states' parabolas cross 0.93 eV up, which is the classical barrier to capture without light. Any error in HSE06's gap passes into these energies.", "At a charge of 0, −1 and −4 at least one starting structure didn't settle, or rearranged the whole cell, and is left out. Where Ni has a partly filled d or f shell, its levels are less sure, since r²SCAN misplaces such a shell."]}, "run_times": {"this_property": ["Our DFT code, r²SCAN single point (20 atoms, 36 k-points): 9 s on 4 vCPUs (AMD EPYC).", "Our DFT code, r²SCAN single point (20 atoms, 108 k-points): 12 s on 16 vCPUs (AMD EPYC).", "Our DFT code, HSE06 single point with band energies (20 atoms, 18 k-points, bands at 4 k-points): 1.7 min on 16 vCPUs (AMD EPYC).", "Our DFT code, r²SCAN single point with band energies (20 atoms, 75 k-points, bands at 4 k-points): 13 s on 4 vCPUs (AMD EPYC).", "Our DFT code, r²SCAN DFPT Γ-point phonons, permittivity and Born charges with their ground state (20 atoms, 36 k-points, further k-points of its own for the field's response): 80 s on 16 vCPUs (AMD EPYC).", "pydefect, finite-size charge corrections, 48 runs: 2 to 4 s each on 4 vCPUs, summing to 1.9 min.", "Its runs, timed or not, include those on the perfect crystal, and any on an element, but not those behind its hull of competing phases."]}}